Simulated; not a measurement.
{"formula": "Ba2CoWO6", "space_group": "Fm-3m", "property": "vacancy", "of": {"defect": "Ba vacancy", "charge": 0}, "method": {"name": "r²SCAN+U (U = 2.3 eV on Co and 3 eV on W) supercell, relaxed in a fixed cell", "program": "dft", "known_error": ""}, "notes": ["It is in an antiferromagnetic supercell of 80 atoms that repeats every 11.5 Å.", "In the compound the chemical potential of Ba is at most its element's, and wherever it is lower, the vacancy costs less by as much.", "Only the neutral defect was calculated, though in a crystal with a gap a charged one may cost less.", "The values leave out spin–orbit coupling.", "The remaining notes are on the crystal's structure and ground state.", "In our tests on oxides, the gap in r²SCAN with a U missed measured ones by 0.5 eV on average, and was about as often too wide as too narrow.", "r²SCAN+U can choose the wrong magnetic order, or give one to a crystal that really has none."], "values": {"formation_energy_with_its_atom_put_in_its_element_eV": 8.2, "element_as": "bcc Ba (space group Im-3m)", "change_of_net_moment_muB": 0.0}, "structure": {"cell": {"a": 8.126}, "sites": [["Ba", "8c", 0.25, 0.25, 0.25], ["Co", "4a", 0, 0, 0], ["W", "4b", 0.5, 0.5, 0.5], ["O", "24e", 0.2627, 0, 0]], "relaxed_in": "r²SCAN+U (U = 2.3 eV on Co and 3 eV on W)", "starting_structure": "a measured one from the Crystallography Open Database"}, "ground_state": {"method": "r²SCAN+U", "program": "dft", "energy_above_hull_meV_per_atom": 0, "magnetic_order": "antiferromagnetic"}, "notes_on_the_results": {"notes": ["Relaxing moves the nearest atoms: 12 O by 0.07 Å outwards on average.", "The crystal's gap in r²SCAN+U is 2.71 eV, and the vacancy leaves 4.0 empty states in it, about 1.3 eV above the valence band, and 2.0 empty states in it, about 2.0 eV above the valence band.", "If Ba's charge in the crystal is +2, as was assumed, its vacancy leaves two holes. A U can hold them on single atoms, so relaxations were started with them on chosen atoms, and with none chosen. In the lowest, they go partly to 2 Co at 6.7 Å from the empty site. The moment within those atoms' spheres is 2.9 μB, against 2.6 in the crystal. Of the four starts, one ended in that state. The start on 2 Co at 3.5 Å ended with them partly on 2 Co at 3.5 Å, 0.43 eV higher, and with a net moment of 2.0 μB in the cell against the lowest's 0.0. The start on 1 Co at 3.5 Å and 1 Co at 6.7 Å ended with them partly on 1 Co at 3.5 Å and 1 Co at 6.7 Å, 0.29 eV higher. The start with none chosen ended with them partly on 1 Co at 6.7 Å, 0.30 eV higher, and with a net moment of 2.0 μB in the cell against the lowest's 0.0. No start put a lone hole on a single anion. Other placements may be lower.", "A learned potential (PET-OMat) gave DFT its first guess, and found no other low minimum by pushing the atoms around this vacancy. Two further starting structures for DFT had a new bond between two of the vacancy's anions. Those gave no clearly lower form. Also relaxed: the same site from a starting structure with bonded anions, 1.92 eV higher (its largest move is O's 1.44 Å and its shortest new contact is O–O at 1.49 Å)."]}, "run_times": {"this_property": ["The learned potential PET-OMat, relaxations of a supercell with a vacancy (79 atoms, 1 defect position): 75 s on 16 vCPUs (AMD EPYC).", "r²SCAN+U relaxation in a fixed cell, 11 runs (6 k-points, spin-polarised): from 1.8 min (80 atoms, 6 steps) to 9.2 min (79 atoms, 13 steps) on 16 vCPUs (AMD EPYC), summing to 66 min.", "r²SCAN+U single point (20 atoms, 24 k-points, spin-polarised): 19 s on 4 vCPUs (AMD EPYC).", "r²SCAN+U single point, 2 runs (spin-polarised): 12 s (20 atoms, 64 k-points) and 2.0 min (79 atoms, 16 k-points) on 16 vCPUs (AMD EPYC).", "Together these used 19 vCPU-hours.", "Its runs, timed or not, include those on the perfect crystal, but not any shared ones behind its element's energy."]}}